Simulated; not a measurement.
{"formula": "Tl3Cd2PaSe6", "space_group": "C2/m", "property": "orbital make-up of the electronic states", "method": {"name": "r²SCAN+rVV10, with Löwdin's projections of the states", "program": "our DFT code", "known_error": "In our tests on 61 crystals, our DFT code and VASP agreed within 0.05 eV on a centre and 1 point on a share nine times in ten, but another choice of orbitals often changes a share by 10 to 60% of itself, and typically moves a centre by 0.1 eV, or by 0.3 for an early metal's d and 0.7 for a metal's p."}, "notes": ["Our DFT code projects the states on free atoms' orbitals, made orthogonal by Löwdin's method, and our own script averages over energy, so counts and shares are approximate.", "A shell's centre is the mean energy of the middle 80% of its filled states, over all its element's atoms, and its marks are the means around their 10% and 90% points. Its count includes its share of the bonds, so a formally empty shell has one too.", "In our tests against measurement (in arXiv:1505.05245 and arXiv:2007.11150), r²SCAN put the d states of Zn and Cd 1.6 to 3.2 eV too high.", "Energies are from the valence-band top, and states are counted down to −12 eV, or −17 for Tl 6s, Tl 6p, Cd 4d, Pa 6d and Se 4p. A shell may have gaps between its marks, so its centre is a mean and needn't be a level. Weight in a distant band can pull a mark far out, and the centre too.", "In reality the 5f states of Pa are much changed by spin–orbit coupling and by correlation, which are left out, so their figures are only a rough guide.", "The shares of the highest filled and the lowest empty state are means over any states that are degenerate with them. Those within 0.3 eV can differ, since a flatter band nearby can outweigh that state.", "The rest of the states lies in shells that aren't named, such as most elements' outer s, or in no orbital, as between the atoms. Most metals' empty p shells aren't projected on, so their neighbours' counts and shares take in part of that weight.", "The d shell of Pa is wide enough to take in part of the neighbours' states, so its weight in the filled states can be too high.", "These states are calculated without spin–orbit coupling, which would split Se 4p and Tl 6p.", "The remaining notes are on the crystal's structure and ground state.", "Few compounds of Pa have been made, so a missing competing phase is likelier than usual.", "The gap in r²SCAN+rVV10 is typically 20 to 30% too narrow, by our tests.", "With spin–orbit coupling a gap in r²SCAN+rVV10 is usually too narrow, so it needn't be nearer the real one than the gap without."], "structure": {"cell": {"a": 6.98, "b": 12.127, "c": 8.098, "beta": 106.48}, "sites": [["Tl", "2a", 0, 0, 0], ["Tl", "4g", 0, 0.3318, 0], ["Cd", "4h", 0, 0.1662, 0.5], ["Pa", "2d", 0, 0.5, 0.5], ["Se", "4i", 0.2448, 0, 0.7105], ["Se", "8j", 0.2326, 0.3372, 0.706]], "relaxed_in": "r²SCAN+rVV10", "starting_structure": "a calculated one from the Alexandria database"}, "values": {"filled_shells": {"Tl 6s": {"electrons_per_atom": 1.9, "centre_eV": -4.37, "lower_mark_eV": -5.9, "upper_mark_eV": -0.7}, "Tl 6p": {"electrons_per_atom": 1.0, "centre_eV": null, "lower_mark_eV": null, "upper_mark_eV": -1.1}, "Cd 4d": {"electrons_per_atom": 10.0, "centre_eV": -8.19, "lower_mark_eV": -8.3, "upper_mark_eV": -8.1}, "Pa 6d": {"electrons_per_atom": 2.7, "centre_eV": null, "lower_mark_eV": null, "upper_mark_eV": -1.2}, "Pa 5f": {"electrons_per_atom": 1.7, "centre_eV": -1.13, "lower_mark_eV": -2.6, "upper_mark_eV": -0.3}, "Se 4p": {"electrons_per_atom": 4.6, "centre_eV": -2.05, "lower_mark_eV": -4.4, "upper_mark_eV": -0.6}}, "shares_within_0.3_eV_of_the_valence_band_top_percent": {"Se 4p": 57, "Pa 5f": 19, "Tl 6s": 18, "Pa 6d": 2, "Tl 6p": 1, "Cd 4d": 1, "the rest": 2}, "shares_within_0.3_eV_of_the_conduction_band_bottom_percent": {"Pa 5f": 90, "Tl 6p": 4, "Se 4p": 3, "Pa 6d": 1, "the rest": 3}, "shares_of_the_highest_filled_state_percent": {"Se 4p": 45, "Pa 5f": 35, "Tl 6s": 18, "the rest": 2}, "shares_of_the_lowest_empty_state_percent": {"Pa 5f": 94, "Tl 6p": 4, "Se 4p": 1, "the rest": 1}}, "ground_state": {"method": "r²SCAN+rVV10", "program": "our DFT code", "energy_above_hull_meV_per_atom": 0, "magnetic_order": "none"}, "notes_on_the_results": {"notes": ["Part of Tl 6p lies far down, among the s bands, which pull its lower mark down to −12.4 eV, and can pull its centre too, which comes out at −4.44 eV, so neither is given as a value.", "Part of Pa 6d lies far down, among the s bands, which pull its lower mark down to −12.5 eV, and can pull its centre too, which comes out at −4.27 eV, so neither is given as a value."]}, "run_times": {"this_property": ["Our DFT code, r²SCAN+rVV10 single point with density of states (12 atoms, 100 k-points, 700-point k-mesh for the density of states): 59 s on 16 vCPUs (Intel Xeon)."]}}